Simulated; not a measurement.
{"formula": "K2Sn3Cl8", "space_group": "C2/m", "property": "electric field gradients and quadrupole couplings", "method": {"name": "r²SCAN+rVV10", "program": "dft", "known_error": "In our tests on 74 crystals, 83 quadrupole couplings of various elements lay typically 10% from the measured ones, and within 25% four times in five, though small ones can be far off."}, "notes": ["The gradients are for atoms at rest. Vzz is the tensor's principal value of largest size. A coupling is the size of eQVzz/h, for the isotope's tabulated quadrupole moment Q (Stone, IAEA, INDC(NDS)-0833, 2021). A site's number counts its element's sites in the structure's order.", "Spin–orbit coupling is left out, which can move the gradients at and beside Sn. In our tests it moved some heavy elements' by next to nothing, and Bi's in Bi₂Se₃ by over half.", "The remaining notes are on the crystal's structure and ground state.", "The gap of a halide in r²SCAN+rVV10 is typically 25 to 35% too narrow, by our tests."], "caution": "Some of these results are doubtful; see the notes after them.", "values": {"sites": {"K": {"Vzz_1e21_V_per_m2": 0.74, "asymmetry": 0.71, "isotope": "39K", "quadrupole_coupling_size_MHz": 1.08, "highest_NQR_line_MHz": 0.583}, "Sn1": {"Vzz_1e21_V_per_m2": 1.8, "asymmetry": 0.67}, "Sn2": {"Vzz_1e21_V_per_m2": -4.93, "asymmetry": 0.87}, "Cl1": {"Vzz_1e21_V_per_m2": 3.52, "asymmetry": 0.08, "Vzz_axis": "towards a neighbouring Sn", "isotope": "35Cl", "quadrupole_coupling_size_MHz": 6.95, "highest_NQR_line_MHz": 3.48}, "Cl2": {"Vzz_1e21_V_per_m2": -9.71, "asymmetry": 0.34, "Vzz_axis": "at 88° to its shortest bond (to Sn)", "isotope": "35Cl", "quadrupole_coupling_size_MHz": 19.2, "highest_NQR_line_MHz": 9.77}, "Cl3": {"Vzz_1e21_V_per_m2": -5.51, "asymmetry": 0.23, "Vzz_axis": "at 88° to its shortest bond (to Sn)", "isotope": "35Cl", "quadrupole_coupling_size_MHz": 10.9, "highest_NQR_line_MHz": 5.49}}}, "structure": {"cell": {"a": 15.206, "b": 7.679, "c": 7.366, "beta": 108.58}, "sites": [["K", "4i", 0.2653, 0, 0.8119], ["Sn", "2a", 0, 0, 0], ["Sn", "4h", 0, 0.2388, 0.5], ["Cl", "4i", 0.1354, 0, 0.3718], ["Cl", "4i", 0.3991, 0, 0.5668], ["Cl", "8j", 0.112, 0.2465, 0.8836]], "relaxed_in": "r²SCAN+rVV10", "starting_structure": "a calculated one from the Alexandria database"}, "ground_state": {"method": "r²SCAN+rVV10", "program": "dft", "energy_above_hull_meV_per_atom": 74, "magnetic_order": "none"}, "notes_on_the_results": {"notes": ["By Löwdin's projections, Cl1's p orbital along the axis of Vzz holds 1.80 electrons, and the two across it 1.87 each on average; Cl2's p orbital along the axis of Vzz holds 1.94 electrons, and the two across it 1.75 each on average; Cl3's p orbital along the axis of Vzz holds 1.94 electrons, and the two across it 1.81 each on average. These counts move charge from anions to cations, so they compare only between sites with like neighbours, and to about 0.03 electron. In our tests an imbalance of under 0.2 electron followed the gradient poorly.", "Where the asymmetry is near 1, Vzz's sign and axis say little.", "The remaining notes are on the crystal's structure and ground state.", "The crystal's relaxation moved far from the starting structure."]}, "run_times": {"this_property": ["r²SCAN+rVV10 single point with electric field gradients (13 atoms, 100 k-points): 18 s on 16 vCPUs (Intel Xeon).", "r²SCAN+rVV10 single point (13 atoms, 100 k-points): 16 s on 16 vCPUs (Intel Xeon).", "Together these used 9.1 vCPU-minutes."]}}